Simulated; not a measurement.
{"formula": "ScTi3", "space_group": "Pmm2", "property": "relaxed structure and formation energy", "method": {"name": "r²SCAN", "program": "dft", "known_error": "On alloys and other crystals with few anions or none in our tests, it missed measured formation enthalpies by 0.05 eV per atom and volumes by 1.5% on average. Its competing phases and elements may have used any of our builds. Put on one zero, their energies agreed within 0.13 meV per atom in nine of ten, but about one magnetic run in fifty ended in another state."}, "notes": ["A learned potential took the relaxation's first steps, and DFT finished it. No distortion of lower symmetry was looked for, except any that an order of spins or orbitals brings, so the crystal may be unstable against one.", "The hull is built from a list of measured and predicted phases of these elements, in the same method. Most of those were relaxed by a learned potential and then loosely by DFT, which in a few left the potential's cell as it was.", "In our tests the cohesive energies of 22 transition metals missed by 0.4 eV per atom on average, and a compound carries its elements' errors in proportion.", "The states at the Fermi level are averaged over about 0.1 eV.", "A label such as Ti1 counts that element's sites, in the structure's order.", "The formation energy is relative to hcp Sc (ferromagnetic in r²SCAN, unlike the real metal; the moments lower that metal by about 40 meV per Sc atom) and ω-Ti (lower in r²SCAN than its usual form)."], "caution": "Some of these results are doubtful; see the notes after them.", "structure": {"cell": {"a": 3.021, "b": 4.735, "c": 5.28}, "sites": [["Sc", "1a", 0, 0, 0], ["Ti", "1b", 0, 0.5, 0.3402], ["Ti", "1c", 0.5, 0, 0.4984], ["Ti", "1d", 0.5, 0.5, 0.811]], "relaxed_in": "r²SCAN", "before_relaxation": {"source": "a calculated one from the Alexandria database", "space_group": "Pmm2", "cell": {"a": 3.014, "b": 4.72, "c": 5.28}, "sites": [["Sc", "1a", 0, 0, 0], ["Ti", "1b", 0, 0.5, 0.339], ["Ti", "1c", 0.5, 0, 0.4985], ["Ti", "1d", 0.5, 0.5, 0.8092]]}}, "values": {"formation_energy_eV_per_atom": 0.078, "energy_above_hull_meV_per_atom": 78, "cohesive_energy_eV_per_atom": 4.44, "band_gap_eV": 0.0, "states_at_fermi_level_per_eV_per_atom": 0.7, "unenhanced_sommerfeld_coefficient_mJ_per_K2_per_mol_of_atoms": 1.66, "density_g_per_cm3": 4.15, "volume_Å3_per_atom": 18.88, "magnetic_order": "antiferromagnetic", "kind_of_order_is_decided_in_this_method": true, "net_moment_μB_per_formula_unit": 0.0, "dimensions_of_bonding": 3, "is_polar": true, "nearest_neighbours_Å": {"Ti–Ti": 2.89, "Sc–Ti": 2.97}, "neighbours": {"Sc": "10 Ti at 2.97 to 3.05 Å and 2 Sc at 3.02 Å [anticuboctahedron]", "Ti1": "10 Ti at 2.91 to 3.18 Å and 2 Sc at 2.97 Å [anticuboctahedron]", "Ti2": "8 Ti (2 at 2.89, 4 at 2.93 and 2 at 3.02 Å) and 4 Sc (2 at 3.03 and 2 at 3.05 Å) [anticuboctahedron]", "Ti3": "8 Ti at 2.89 to 3.18 Å and 4 Sc at 2.98 Å [anticuboctahedron]"}, "lowest_mixture_of_other_formulas": [{"formula": "Ti", "share_of_atoms": 0.75}, {"formula": "Sc", "share_of_atoms": 0.25}], "energy_above_that_mixture_meV_per_atom": 78}, "notes_on_the_results": {"notes": ["Another structure of this formula, one built by analogy with a form of ScHf₃, in space group P6_3/mmc, lies 3 meV per atom below the crystal, which counts as a tie, and has nearly the same volume.", "DFT often gives a metal weak moments that the real one lacks, so this one's may not be real."]}, "run_times": {"relaxation_and_ground_state": ["The learned potential PET-MAD, first guess at the structure, which DFT may not use (4 atoms): 13 s on 4 vCPUs (Intel Xeon).", "r²SCAN single point, 14 runs: from 13 s (4 atoms, 588 k-points, light settings) to 68 s (8 atoms, 294 k-points, spin-polarised, light settings) on 4 vCPUs (Intel Xeon), summing to 9.6 min.", "r²SCAN single point, 5 runs (8 atoms, spin-polarised): from 17 s (300 k-points, light settings) to 67 s (1,344 k-points) on 16 vCPUs (Intel Xeon), summing to 2.6 min.", "r²SCAN relaxation, 6 runs (5 steps): from 15 s (4 atoms, 504 k-points, spin-polarised) to 1.9 min (4 atoms, 2,688 k-points, spin-polarised) on 16 vCPUs (Intel Xeon), summing to 6.3 min.", "r²SCAN single point with band energies (8 atoms, 1,344 k-points, bands at 252 k-points, spin-polarised): 1.9 min on 16 vCPUs (Intel Xeon).", "Together these used 3.6 vCPU-hours."]}}